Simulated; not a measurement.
{"step": "NH3* → NH2* + H*", "covered_by": "(EtCp)*, 3 in the cell, or 1.9 a nm²", "abbreviations": {"EtCp": "ethylcyclopentadienyl, C7H9"}, "face": "Ru(0001)", "about": "Part of a network of reactions for the thermal atomic layer deposition of Ru on itself. The slab was cut from the crystal at rev-vdW-DF2's lattice (a = 2.711, c = 4.276 Å), and is 6.4 Å thick, with its lowest 50% of atoms held. In rev-vdW-DF2's tests of this slab with Cl, CO and an adatom, a finer k-mesh than the energies' moved an energy of adsorption by up to 0.01 eV (0.5%), a wider cell (where the site was the same) by 0.01 eV (0.6%), and more held layers by 0.07 eV (3.3%), where the percentages are of those energies' mean size.", "method": "Plane-wave PAW DFT in our DFT code. rev-vdW-DF2 made the structures and vibrations, from starts that learned potentials proposed, and r²SCAN+rVV10, optB88-vdW and RPBE are single points on those structures. optB88-vdW is close kin to rev-vdW-DF2, so their agreement shows little. RPBE has no dispersion, so it binds large fragments too weakly, to the slab and to each other. A star marks what is adsorbed. Energies are electronic, with no zero-point energy unless they say so. PET-MAD ran with D3 dispersion. The slab is Ru100, with its lowest 50 atoms held, in a cell of 1.59 nm² by 25 Å, with a dipole correction. Its k-mesh is 2×2 shifted for structures and 3×3 shifted for energies, which are extrapolated from a Gaussian smearing of 0.2 eV. Each energy had a search for lower electronic states. rev-vdW-DF2's also tested for a magnet, and the other methods have spin only where it found one. In a bond or a structure the slab's atoms are marked (s) and the layer's (l), and z is from the slab's highest atom under the layer alone. Atoms count as bonded within 1.22 times the sum of their covalent radii plus 0.1 Å, and hollows of different stacking aren't told apart. Wavenumbers are with the slab held still, so by the reduced mass the stretch of a bond to one of its atoms is too low, by up to about half where that atom is much the lighter. The layer is held still too, so the stretch of a heavy atom's bond to one of its light atoms can be several times too low. The layer's copies are spectators, and whatever the equation names is added to them. Every structure has that same count, which stay whole on the slab but are arranged anew, and its energy is taken against the layer alone, as its own search arranged it, which needn't be the lowest way. What is added can squeeze the spectators into the rest of a small cell, which can cost more than on a wide face at this coverage. Only a metal atom that is added, bare or in a complex, may bond to spectators, and not if one of its ligands is their like. Any other bond to one counts as another species, and so as another step. Whether such a layer would form, or last at a process's temperature, isn't tested here. Each reactant and product is at its lowest found, in a cell of its own with the whole layer.", "the_layer_alone_in_rev-vdW-DF2": {"copies_by_their_bonds": {"C to 1 Ru (×4); C to 2 Ru": 2, "C to 1 Ru (×5)": 1}}, "search": "The learned potential PET-MAD began 18 scans and 40 guesses with the bonds half made, tried tops in 64 further arrangements of the spectators, and refined the lowest. DFT tried 3 of its lowest paths, and a lower one may exist. Moves between sites, of the spectators too, are taken to be faster than the step.", "known_errors": ["Against 15 barriers of small molecules on Ru, Rh, Ir and NiAl, derived from measurements (three are those of functionals that match molecular beams, one of them RPBE), the mean absolute error was 0.41 eV (46% of the mean size) in rev-vdW-DF2, 0.50 (55%) in r²SCAN+rVV10, 0.35 (39%) in optB88-vdW and 0.16 (18%) in RPBE. On average rev-vdW-DF2 put the 7 from the gas 0.56 eV (77%) too low, the 5 splittings on the surface 0.29 eV (31%) too low and the 3 recombinations 0.28 eV (22%) too high. In rev-vdW-DF2, 29 differences between them of over 0.2 eV (0.87 on average) were 58% off, and 86% had the right sign. So rev-vdW-DF2 missed our pass mark (0.2 eV and 25%, with differences under 50% off and 85% right in sign). RPBE met it. Trends between faces are barely tested. No measured case had a halogen, a precursor or a large ligand, or was on Mo or a silicide.", "That check is of clean faces. Among spectators only two values were checked, water's binding among O on Ru and CO's barrier to burning among O on Rh (with 0.44 of a layer, against the measured 0.5), and the mean absolute error was 0.18 eV (20% of the mean size) in rev-vdW-DF2, 0.33 (37%) in r²SCAN+rVV10, 0.18 (21%) in optB88-vdW and 0.27 (30%) in RPBE. These are too few for a pass.", "A lower arrangement may exist. A fragment that is no step's reactant has seldom had such a start.", "Of 161 random states and tops on covered faces, a search twice as long from another seed found one lower by over 0.1 eV for 29 (18%), by 1.12 eV at most, and only a higher one for 25. It found one for 1 of the 2 that had none.", "In 14 random cases with no spin in the narrower cells, VASP's r²SCAN+rVV10 gave the saddles' heights over their two ends within 0.008 eV of this program's on average (1.0% of their mean size), and 0.04 eV at worst."], "outcome": "The top is a saddle that was converged on DFT's forces, with a negative curvature along its mode. DFT relaxations from its two sides gave the structures before and after it. Those could stop at 0.05 eV/Å, so either may be a shelf and no true minimum.", "top_above_the_reactants_eV": {"covered": {"rev-vdW-DF2": 1.11, "r²SCAN+rVV10": 1.17, "optB88-vdW": 1.14, "RPBE": 1.21, "range": "0.10 eV, 9% of their mean size (0.06 eV without RPBE)"}, "clean": {"rev-vdW-DF2": 1.21, "r²SCAN+rVV10": 1.24, "optB88-vdW": 1.27, "RPBE": 1.36}}, "top_above_the_free_molecule_eV": {"covered": {"rev-vdW-DF2": 0.31, "r²SCAN+rVV10": 0.27, "optB88-vdW": 0.34, "RPBE": 1.05, "range": "0.78 eV, 158% of their mean size (0.07 eV without RPBE)", "signs": "agree"}, "clean": {"rev-vdW-DF2": 0.03, "r²SCAN+rVV10": -0.06, "optB88-vdW": 0.1, "RPBE": 0.72}}, "top_above_the_products_eV": {"covered": {"rev-vdW-DF2": 1.44, "r²SCAN+rVV10": 1.55, "optB88-vdW": 1.42, "RPBE": 1.37, "range": "0.18 eV, 12% of their mean size (0.13 eV without RPBE)"}, "clean": {"rev-vdW-DF2": 1.39, "r²SCAN+rVV10": 1.48, "optB88-vdW": 1.39, "RPBE": 1.38}}, "reaction_energy_eV": {"covered": {"rev-vdW-DF2": -0.33, "r²SCAN+rVV10": -0.39, "optB88-vdW": -0.28, "RPBE": -0.16, "range": "0.23 eV, 79% of their mean size (0.11 eV without RPBE)", "signs": "agree"}, "clean": {"rev-vdW-DF2": -0.18, "r²SCAN+rVV10": -0.24, "optB88-vdW": -0.12, "RPBE": -0.01}}, "rise_of_the_top_from_the_clean_face_eV": {"rev-vdW-DF2": 0.28, "r²SCAN+rVV10": 0.33, "optB88-vdW": 0.23, "RPBE": 0.33, "range": "0.10 eV, 34% of their mean size (0.10 eV without RPBE)", "signs": "agree"}, "rates": {"about": "By transition-state theory, at kT/h over the highest in free energy of the top and the two sides, with no tunnelling, diffusion or count of equivalent paths. Where two fragments meet, a constant is per site, and is to be multiplied by both coverages. The adsorbate's atoms vibrate harmonically on a rigid slab, with imaginary modes and those under 50 cm⁻¹ raised to that, which understates the entropy of what is loosely bound. They leave out the layer's own vibrations and the entropy of its arrangements.", "°C": [200, 300, 400], "forward": {"rev-vdW-DF2_zero_point_change_to_the_top_eV": -0.26, "rev-vdW-DF2_prefactor_over_the_top_at_300_°C_per_s": "4.1e+12", "log10_rate_constant_per_s": {"rev-vdW-DF2": [3.5, 5.1, 6.3], "r²SCAN+rVV10": [2.8, 4.6, 5.9], "optB88-vdW": [3.1, 4.9, 6.1], "RPBE": [2.3, 4.2, 5.5], "range": [1.2, 0.9, 0.8], "range_without_RPBE": [0.7, 0.5, 0.4]}}, "backward": {"rev-vdW-DF2_zero_point_change_to_the_top_eV": -0.1, "rev-vdW-DF2_prefactor_over_the_top_at_300_°C_per_s": "2.8e+13", "log10_rate_constant_per_s": {"rev-vdW-DF2": [-0.9, 1.7, 3.5], "r²SCAN+rVV10": [-2.1, 0.7, 2.7], "optB88-vdW": [-0.7, 1.9, 3.7], "RPBE": [-0.2, 2.2, 4.0], "range": [1.9, 1.5, 1.3], "range_without_RPBE": [1.4, 1.2, 1.0]}}, "from_the_gas": {"about": "Of an ideal gas that is trapped at every collision, and then either leaves or takes this step, on 15 sites a nm². It assumes a free way to where the path begins, which may be a ready hole in the layer, so the real chance may be orders of magnitude lower.", "collisions_per_site_and_s_at_10_Pa": [20000.0, 18000.0, 16000.0], "log10_chance_per_collision_if_the_way_in_is_free": {"rev-vdW-DF2": [-4.7, -4.3, -4.0], "r²SCAN+rVV10": [-4.3, -3.9, -3.7], "optB88-vdW": [-5.0, -4.6, -4.2], "RPBE": [-12.6, -10.8, -9.5], "range": [8.3, 6.9, 5.8], "range_without_RPBE": [0.7, 0.7, 0.5]}}}, "in_rev-vdW-DF2": {"apart": {"NH3*": "N to 1 Ru", "H*": "H to 3 Ru", "NH2*": "N to 2 Ru"}, "along_the_path": {"before": {"eV_against_the_top_on_the_structures_mesh": -1.05, "parting_N1–H2_Å": 1.02, "bonded": "N to 1 Ru"}, "top": {"eV_against_the_top_on_the_structures_mesh": 0.0, "parting_N1–H2_Å": 1.55, "bonded": "N to 1 Ru; H to 2 Ru"}, "after": {"eV_against_the_top_on_the_structures_mesh": -0.79, "parting_N1–H2_Å": 3.17, "bonded": "N to 1 Ru; H to 3 Ru"}}, "at_the_top": {"bonds_to_the_slab_Å": {"N1–Ru(s)": [2.08], "H2–Ru(s)": [1.93, 1.97]}, "own_bonds_Å": {"N1–H3": 1.02, "N1–H4": 1.02}, "bader_charge_e": -0.3, "bader_charges_e": {"N1": -1.01, "H2": 0.02, "H3": 0.35, "H4": 0.34}, "work_function_eV": {"the_layer_alone": 3.76, "with_it": 3.64}, "wavenumbers_cm-1": "1168i 134 203 410 420 474 622 780 816 1454 3354 3468", "to_the_nearest_spectators_Å": ["H4–H(l) 2.05", "H3–H(l) 2.31", "H2–H(l) 3.35"], "structure_Å": "N1 0.00 0.00 1.93; H2 -1.25 0.55 1.21; H3 0.41 0.80 2.43; H4 -0.26 -0.74 2.59; Ru(s) 0.41 -0.36 -0.07; Ru(s) -2.36 -0.33 -0.11; Ru(s) -0.98 1.98 -0.12; H(l) -2.19 -1.36 2.27; H(l) 2.52 1.70 2.25; H(l) -2.18 3.48 2.53"}}, "notes": ["Some of the clean face's values are from a cell of another width."], "run_times": ["a search for a fragment's layers with the learned potential PET-MAD (244 atoms): 4,527 s on 16 vCPUs (AMD EPYC).", "anneals by molecular dynamics, and relaxations with a learned potential, and not DFT (148 atoms): 138 s on one shared H100.", "relaxations with a learned potential, and not DFT (148 atoms): 2 s on one shared H100.", "rev-vdW-DF2 relaxation of a slab in our DFT code, 4 runs (148 atoms): 525 to 856 s each on 16 vCPUs (AMD EPYC).", "rev-vdW-DF2 single point on a slab in our DFT code, with a search for lower electronic states, 4 runs (148 to 152 atoms): 71 to 2,063 s each on 16 vCPUs (AMD EPYC, Intel Xeon).", "a search for a fragment's poses with the learned potential PET-MAD (104 atoms): 155 s on 16 vCPUs (Intel Xeon).", "a search for a step's saddles with the learned potential PET-MAD, 2 runs (104 to 152 atoms): 928 to 2,540 s each on 16 vCPUs (AMD EPYC).", "a search for a fragment's poses among spectators with the learned potential PET-MAD (152 atoms): 506 s on 16 vCPUs (Intel Xeon).", "rev-vdW-DF2 search for a saddle and its ends in our DFT code, with the learned potential PET-MAD choosing the steps (152 atoms): 2,216 s on 16 vCPUs (AMD EPYC).", "r²SCAN+rVV10 single point on a slab in our DFT code, with a search for lower electronic states, 2 runs (148 to 152 atoms): 371 to 1,231 s each on 16 vCPUs (AMD EPYC, Intel Xeon).", "optB88-vdW single point on a slab in our DFT code, with a search for lower electronic states, 2 runs (148 to 152 atoms): 120 to 160 s each on 16 vCPUs (AMD EPYC).", "RPBE single point on a slab in our DFT code, with a search for lower electronic states, 2 runs (148 to 152 atoms): 97 to 129 s each on 16 vCPUs (AMD EPYC).", "rev-vdW-DF2 force constants of an adsorbate by finite differences in our DFT code (152 atoms): 958 s on 16 vCPUs (AMD EPYC)."]}